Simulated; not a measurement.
{"formula": "AgSbSe2F6", "space_group": "C2/c", "property": "surface energy and band edges", "of": {"face": "(0 0 1)", "terminations": ["F, with F at 1.81 Å beneath it as cut", "F, with AgF at 0.17 Å, F at 0.39 Å, SeF at 0.63 Å, Se at 0.80 Å and Se at 1.31 Å beneath it as cut"]}, "method": {"name": "r²SCAN on a slab", "program": "dft"}, "notes": ["The cut isn't flat, but goes round some atoms.", "The cut breaks 5.2 Ag–F (2.41 to 2.49 Å) and 2.6 Ag–Se (2.78 to 3.13 Å) bonds per nm², for the two new faces together.", "The slab's two sides differ, so its energy and stress are their means, and any pair of numbers is in the order of the terminations.", "The slab is bare and stoichiometric. A learned potential (PET-OMat) chose its cut and starting positions, from which r²SCAN relaxed it, with its middle held.", "The values leave out spin–orbit coupling.", "The remaining notes are on the crystal's structure and ground state.", "r²SCAN puts Cu's and Ag's filled d levels too high, so such a compound's gap is typically 1 to 2 eV too narrow, and can close."], "caution": "Some of these results are doubtful; see the notes after them.", "structure": {"cell": {"a": 21.846, "b": 10.665, "c": 10.721, "beta": 118.8}, "sites": [["Ag", "4e", 0, 0.026, 0.25], ["Ag", "8f", 0.1686, 0.4756, 0.6555], ["Sb", "4c", 0.25, 0.25, 0], ["Sb", "4d", 0.25, 0.25, 0.5], ["Sb", "4e", 0, 0.4749, 0.25], ["Se", "8f", 0.0461, 0.1727, 0.6067], ["Se", "8f", 0.0673, 0.1616, 0.0873], ["Se", "8f", 0.1045, 0.0285, 0.5332], ["F", "4e", 0, 0.2974, 0.25], ["F", "4e", 0, 0.6524, 0.25], ["F", "8f", 0.0519, 0.4764, 0.4518], ["F", "8f", 0.0846, 0.474, 0.2407], ["F", "8f", 0.1653, 0.2874, 0.5024], ["F", "8f", 0.1694, 0.1514, 0.8953], ["F", "8f", 0.1931, 0.3803, 0.0102], ["F", "8f", 0.2056, 0.1182, 0.3692], ["F", "8f", 0.2251, 0.3644, 0.3469], ["F", "8f", 0.2397, 0.3202, 0.8277]], "relaxed_in": "r²SCAN", "starting_structure": "a measured one from the Crystallography Open Database", "slab": {"atoms": 180, "thickness_A": 28.2, "surface_cell": {"a": 10.66, "b": 12.16, "gamma": 116.0}}}, "values": {"mean_surface_energy_J_per_m2": null, "ionisation_energy_eV": null, "electron_affinity_eV": null}, "ground_state": {"method": "r²SCAN", "program": "dft", "energy_above_hull_meV_per_atom": 0, "magnetic_order": "none"}, "notes_on_the_results": {"notes": ["More than 3.5 Å below the face, neighbouring atoms move 0.5 Å against each other as the slab relaxes, so it may no longer be a piece of this crystal. So its figures are unreliable, and none is given as a value."], "on_the_method": {"known_error": "None applies, since it gives no value."}}, "run_times": {"this_property": ["The learned potential PET-OMat, first guess at the structure, which DFT may not use (60 atoms): 15 s on 4 vCPUs (Intel Xeon).", "The learned potential PET-OMat, screening and relaxations of candidate slabs, 4 runs: from 4.0 min (at most 128 atoms, 1 face) to 14 min (at most 128 atoms, 12 faces) on 16 vCPUs (AMD EPYC), summing to 32 min.", "r²SCAN single point, 16 runs: from 21 s (60 atoms, 12 k-points) to 10 min (180 atoms, 4 k-points, cell with vacuum) on 16 vCPUs, summing to 47 min.", "r²SCAN single point, 2 runs (180 atoms, cell with vacuum): 23 min (30 k-points) and 25 min (36 k-points) on 32 vCPUs (Intel Xeon).", "r²SCAN relaxation in a fixed cell, 5 runs (4 k-points, cell with vacuum): from 4.4 min (120 atoms, 8 steps) to 12 min (180 atoms, 11 steps) on 16 vCPUs (Intel Xeon), summing to 39 min.", "r²SCAN single point with band energies, 4 runs: from 14 s (60 atoms, 8 k-points, bands at 1 k-point) to 15 min (180 atoms, 4 k-points, bands at 14 k-points, cell with vacuum) on 16 vCPUs (Intel Xeon), summing to 26 min.", "HSE06 single point with band energies (60 atoms, 6 k-points, bands at 1 k-point): 86 s on 32 vCPUs (Intel Xeon).", "HSE06 single point (120 atoms, 4 k-points, cell with vacuum): 11 min on 16 vCPUs (Intel Xeon).", "Together these used 68 vCPU-hours.", "These runs were for 5 cuts of its faces together."]}}